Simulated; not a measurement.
{"formula": "ScNi2P2", "space_group": "I4/mmm", "property": "orbital make-up of the electronic states", "method": {"name": "r²SCAN, with Löwdin's projections of the states", "program": "our DFT code", "known_error": "In our tests on 61 crystals, our DFT code and VASP agreed within 0.05 eV on a centre and 1 point on a share nine times in ten, but another choice of orbitals often changes a share by 10 to 60% of itself, and typically moves a centre by 0.1 eV, or by 0.3 for an early metal's d and 0.7 for a metal's p."}, "notes": ["Our DFT code projects the states on free atoms' orbitals, made orthogonal by Löwdin's method, and our own script averages over energy, so counts and shares are approximate.", "A shell's centre is the mean energy of the middle 80% of its filled states, over all its element's atoms, and its marks are the means around their 10% and 90% points. Its count includes its share of the bonds, so a formally empty shell has one too.", "Energies are from the Fermi level, and states are counted down to −12 eV, or −17 for Sc 3d and P 3p. A shell may have gaps between its marks, so its centre is a mean and needn't be a level. Weight in a distant band can pull a mark far out, and the centre too.", "Densities of states are of both spins, and are converged to about 5%, except beside narrow peaks and in dips. Those at the Fermi level are averaged over about 0.1 eV, so beside a steep edge they take in its tail.", "The rest of the states lies in shells that aren't named, such as most elements' outer s, or in no orbital, as between the atoms. Most metals' empty p shells aren't projected on, so their neighbours' counts and shares take in part of that weight.", "The d shell of Sc is wide enough to take in part of the neighbours' states, so its weight in the filled states and at the Fermi level can be too high."], "structure": {"cell": {"a": 3.738, "c": 9.235}, "sites": [["Sc", "2a", 0, 0, 0], ["Ni", "4d", 0, 0.5, 0.25], ["P", "4e", 0, 0, 0.3807]], "relaxed_in": "r²SCAN", "starting_structure": "a calculated one from the Open Quantum Materials Database"}, "values": {"filled_shells": {"Sc 3d": {"electrons_per_atom": 2.0, "centre_eV": -2.97, "lower_mark_eV": -8.7, "upper_mark_eV": -0.5}, "Ni 3d": {"electrons_per_atom": 8.9, "centre_eV": -2.75, "lower_mark_eV": -5.0, "upper_mark_eV": -1.0}, "P 3p": {"electrons_per_atom": 3.8, "centre_eV": -5.73, "lower_mark_eV": -8.6, "upper_mark_eV": -2.3}}, "states_at_the_fermi_level_per_eV_per_atom": 0.27, "mean_states_per_eV_per_atom_in_ranges_from_the_fermi_level": {"−1.5 to 0 eV": 0.6, "−0.3 to 0 eV": 0.35, "0 to 0.3 eV": 0.25, "0 to 1.5 eV": 0.36}, "shares_at_the_fermi_level_percent": {"Ni 3d": 43, "Sc 3d": 29, "P 3p": 21, "the rest": 8}, "states_at_the_fermi_level_per_eV_per_atom_of_its_element": {"Sc 3d": 0.39, "Ni 3d": 0.3, "P 3p": 0.14}}, "ground_state": {"method": "r²SCAN", "program": "our DFT code", "energy_above_hull_meV_per_atom": 6, "magnetic_order": "none"}, "notes_on_the_results": {"notes": ["Within 1.5 eV of the Fermi level the density of states, per eV and atom and averaged over about 0.1 eV, is highest (0.92) at −0.95 eV. Within 1.5 eV of the Fermi level it is lowest (0.23) at +0.40 eV."]}, "run_times": {"this_property": ["Our DFT code, r²SCAN single point with density of states (5 atoms, 10×10×10 k-mesh, 19×19×19 k-mesh for the density of states): 26 s on 4 vCPUs (AMD EPYC)."]}}